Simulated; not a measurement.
{"formula": "Zr3Zn2", "space_group": "P4_2/mnm", "property": "plasma frequency and Fermi velocity", "method": {"name": "r²SCAN", "program": "The DFT code and BoltzTraP2 26.3.1", "known_error": "In our tests on 28 metals, its plasma frequencies missed the measured ones by 13% in the median and were mostly too high, most of all in the magnets Fe and FeSn, at 1.7 and 2.6 times the measured."}, "notes": ["BoltzTraP2 interpolated the bands from 900 irreducible k-points. The sums over the Fermi surface are at 300 K, without spin–orbit coupling. The plasma frequency is Drude's, unscreened. All electrons are taken to have one mean free path λ, which isn't calculated. Correlations that make electrons heavier are left out.", "These are the figures of the magnetic order that is given, and can change much with that order."], "caution": "The crystal's structure or ground state is in some doubt; see the notes after the results.", "structure": {"cell": {"a": 7.567, "c": 6.846}, "sites": [["Zr", "4d", 0, 0.5, 0.25], ["Zr", "4f", 0.1484, 0.1484, 0], ["Zr", "4g", 0.2946, 0.7054, 0], ["Zn", "8j", 0.379, 0.379, 0.1946]], "relaxed_in": "r²SCAN", "starting_structure": "a calculated one from the Materials Project"}, "values": {"plasma_frequency_eV": 2.15, "rms_fermi_velocity_1e5_m_per_s": 1.94, "resistivity_times_mean_free_path_1e-16_ohm_m2": 22.6, "lowest_plasma_frequency_eV": 1.9, "highest_plasma_frequency_eV": 2.58, "resistivity_times_mean_free_path_along_best_axis_1e-16_ohm_m2": 16.2, "resistivity_times_mean_free_path_along_worst_axis_1e-16_ohm_m2": 28.0, "spin_polarisation_of_current_percent": -5}, "ground_state": {"method": "r²SCAN", "program": "dft", "energy_above_hull_meV_per_atom": 31, "magnetic_order": "ferromagnetic", "kind_of_order_is_decided_in_this_method": false}, "notes_on_the_results": {"notes": ["The plasma frequency is 1.90 eV in the ab plane and 2.58 along c, with a root mean square of 2.15.", "The resistivity times λ is 28.0 × 10⁻¹⁶ Ω m² in the ab plane and 16.2 along c, with a harmonic mean of 22.6.", "The mean plasma frequency is 1.48 eV for the majority spin and 1.56 eV for the minority spin, which add in squares. In these sums the two spins have 0.38 and 0.55 states per eV and atom, with root-mean-square velocities of 2.08 and 1.83 × 10⁵ m/s. With one relaxation time, the current's spin polarisation is 5%, in favour of the minority spin.", "The remaining notes are on the crystal's structure and ground state.", "Another structure of this formula, one from Alexandria in space group P4/mmm, lies 17 meV per atom below the crystal.", "The magnetic order is undecided, since the lowest states are too close to rank with confidence. DFT often gives a metal weak moments that the real one lacks, so this one's may not be real."]}, "run_times": {"this_property": ["r²SCAN single point with band energies, 10 runs (20 atoms, 256 k-points, spin-polarised): from 43 s (bands at 30 k-points) to 4.1 min (bands at 320 k-points) on 16 vCPUs, summing to 20 min.", "BoltzTraP2, band interpolation and Boltzmann transport, 5 runs (20 atoms): from 3 s (29 bands, 30 irreducible k-points) to 11 s (30 bands, 900 irreducible k-points) on 4 vCPUs (AMD EPYC), summing to 27 s.", "Together these used 5.3 vCPU-hours."]}}